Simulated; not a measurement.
{"formula": "Na6HF5", "space_group": "C2/m", "property": "elastic stiffness", "method": {"name": "r²SCAN, from the stresses under strains of about 1% with the atoms relaxed, at 0 K", "program": "dft", "known_error": "In our tests of r²SCAN on semiconductors and insulators without moments, the bulk modulus was typically 6% from the measured one (167 crystals), and the shear modulus 4%, mostly too high (57)."}, "notes": ["The constants are the independent ones, in Voigt's notation, with x along a and y in the plane of a and b.", "The first three moduli are a polycrystal's, as Hill's means of Reuss's and Voigt's bounds, and they give the sound speeds and the Debye temperature. The hydrostatic bulk modulus is a single crystal's, in the limit of zero pressure. The minimum conductivity is Cahill's estimate of what vibrations alone would carry in the same solid fully disordered, at high temperature, and isn't the crystal's.", "An elastically stable crystal can still have unstable vibrations.", "The remaining notes are on the crystal's structure and ground state.", "The gap in r²SCAN is typically 20 to 30% too narrow, by our tests."], "structure": {"cell": {"a": 5.659, "b": 9.801, "c": 5.659, "beta": 109.49}, "sites": [["Na", "4i", 0.2527, 0, 0.7472], ["Na", "8j", 0.2478, 0.3316, 0.7488], ["H", "2a", 0, 0, 0], ["F", "2d", 0, 0.5, 0.5], ["F", "4g", 0, 0.3334, 0], ["F", "4h", 0, 0.1669, 0.5]], "relaxed_in": "r²SCAN", "starting_structure": "a calculated one from the Alexandria database"}, "values": {"bulk_modulus_GPa": 47.8, "shear_modulus_GPa": 32.6, "young_modulus_GPa": 79.7, "poisson_ratio": 0.22, "elastically_stable": true, "elastic_constants_GPa": {"C11": 89.2, "C12": 24.7, "C13": 29.0, "C22": 89.6, "C23": 29.1, "C33": 85.2, "C44": 36.6, "C55": 36.6, "C66": 32.3, "C15": -6.0, "C25": 6.2, "C35": 0.1, "C46": 6.1}, "density_g_per_cm3": 2.63, "hydrostatic_bulk_modulus_GPa": 47.8, "bulk_modulus_bounds_GPa": [47.8, 47.8], "shear_modulus_bounds_GPa": [32.0, 33.2], "universal_anisotropy_index": 0.18, "bulk_over_shear_modulus": 1.47, "young_moduli_along_x_y_z_GPa": [75.2, 75.4, 70.4], "linear_compressibilities_along_x_y_z_per_TPa": [7.01, 6.97, 6.97], "longitudinal_sound_speed_km_per_s": 5.89, "transverse_sound_speed_km_per_s": 3.52, "mean_sound_speed_km_per_s": 3.9, "debye_temperature_K": 502, "minimum_lattice_thermal_conductivity_W_per_m_K": 1.3}, "ground_state": {"method": "r²SCAN", "program": "dft", "energy_above_hull_meV_per_atom": 3, "magnetic_order": "none"}, "run_times": {"this_property": ["r²SCAN relaxation in a fixed cell for the elastic constants, 8 runs (12 atoms, 5×5×5 k-mesh, 3 steps): 6 to 11 s each on 16 vCPUs (Intel Xeon), summing to 71 s."]}}